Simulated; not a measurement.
{"material": "amorphous SiO₂/largely crystalline HfO₂ with an oxide layer of 50% Al and 50% Eu", "family": "dipole layers between amorphous silica and largely crystalline hafnia", "design": {"dopant": "Eu", "codopant": "Al", "share": 50}, "added_cations_1e14_per_cm2": {"Al": 3.63, "Eu": 3.63}, "method": "Learned potentials made this structure. NEP89 quenched the two films, and PET-MAD relaxed them, and then, with every mass set to 25 u, melted the middle of the stack at 5000 K, held it at 3200 K for 4.5 ps, cooled it to 1400 K in 9 ps and then to 100 K, and relaxed it. r²SCAN in VASP at 420 eV (PAW, Γ point, dipole correction) then relaxed it for up to 12 steps, towards 0.12 eV/Å. Atoms tagged 0 stayed where the potentials put them, and those tagged 2 moved as one body. A threshold shift is the vacuum step of a blank, which is the same stack with a layer of HfO₂, less this stack's. The learned potential is poor for open 4f shells, so it melted Y in place of Eu, and only the DFT relaxation tells the two apart. There Eu is trivalent, with its 4f electrons held in the core, so their levels are left out of the gap. Our DFT code has no PAW file of Eu, Gd or Yb with 4f in the core, so VASP calculated these cells. The undoped ones are our DFT code's.", "check_against_measurements": "This method missed its check: for six elements, differences between mean shifts were 0.32 V off, where 0.25 was allowed and predicting no change gives 0.44. That supports a large change's direction, and not its size. The other quantities are unchecked. Measured with Al alone, in other stacks: +40 mV for each 10¹⁴/cm² (Suarez-Segovia et al., IEEE Electron Device Letters), and +0.12 V for 0.56 nm of its oxide (Zheng et al., IEEE Transactions on Electron Devices, 2022). No measured shift was compared for Eu.", "limits": "There is no silicon channel, gate metal or fixed charge, and the layer was put at the interface by hand. The potentials have no explicit long-range electrostatics. PET-MAD's energies favour large dipoles more than r²SCAN's do, so it probably exaggerates differences between layers. The slab's free faces can set its gap. The melt's height is fixed by an assumed volume for each oxide, which the added thickness mostly repeats.", "note": "This is one small glass. Its step scatters from glass to glass by 0.6 to 1.2 V, depending on the layer, so only the mean of many is a prediction. A state's shares are of its weight inside VASP's PAW spheres, and another division would give other shares.", "zero_of_the_shifts": "The blank only adds HfO₂ to HfO₂, which should shift nothing, yet its vacuum step lies 0.26 ± 0.05 V from that of the stack with no layer, for an unknown cause. So the zero of these shifts is unsure by about that much, and those from the blank were mostly more negative than the measured ones. This layer's mean shift is negative from the blank and positive from the stack with no layer, so the calculation doesn't show which way it moves a threshold.", "threshold_shift_of_all_cells_V": {"mean": -0.202, "standard_error": 0.072, "cells": 128, "mean_from_the_stack_with_no_layer": 0.062}, "r2SCAN": {"vacuum_step_hafnia_less_silica_eV": -1.378, "slab_gap_eV": 3.788, "highest_filled_state_shares": {"Si": 0.0, "O": 0.94, "Hf": 0.03, "Eu": 0.02, "Al": 0.01}, "lowest_empty_state_shares": {"Si": 0.0, "O": 0.16, "Hf": 0.77, "Eu": 0.06, "Al": 0.01}, "threshold_shift_V": -0.018, "largest_force_left_eV_per_angstrom": 0.225, "dopants": {"Al": {"effective_coordination_number": 3.8, "oxygen_bond_angstrom": 1.778, "share_of_its_oxygens_on_Si": 0.36, "share_of_its_oxygens_on_Hf": 0.5}, "Eu": {"effective_coordination_number": 4.69, "oxygen_bond_angstrom": 2.315, "share_of_its_oxygens_on_Si": 0.41, "share_of_its_oxygens_on_Hf": 0.47}}, "Si_O_Si_bridges": 44, "oxygens_on_one_Si": 8, "O_O_bonds": 0}, "structure_from_the_learned_potentials": {"cell_angstrom": [10.5, 10.5, 29.0], "elements": "Si O O Si O O O O O O O O O O Si O O O O Si O Si O Si O O O Si O O Si O Si Si O O O O O Si O O Si Si Si Si Si O O O O O O Si Si O O O Si Si Si Si O O O O O O Si Si O O O O Hf O O Hf Hf O O Hf O O O O O Hf Hf O O Hf Hf O O Hf O O O O O Hf O O O Hf Hf Hf O O Hf O O O Hf O O O O O O O O Hf O Hf Hf Hf Hf O O O O O O O O Hf Hf Hf Hf O O O Eu Al O O Al O Al Eu O Eu O O O O O Al O O O Eu", "tags": "10011111001101001000000010101101100110010001010000011001001111001111100122122122222111111222112121112121222112121222112211221121211122121222111111111111111111111111", "positions_angstrom": [[5.733, 5.538, 9.98], [6.033, 1.217, 6.379], [3.886, 8.082, 8.695], [1.899, 2.537, 14.222], [0.72, 1.444, 11.64], [9.91, 7.597, 11.341], [9.368, 10.123, 12.411], [6.605, 4.218, 10.467], [4.447, 2.524, 8.106], [1.002, 2.716, 5.343], [2.643, 2.668, 12.748], [9.779, 0.556, 9.953], [8.086, 0.843, 8.065], [1.381, 7.867, 9.753], [3.244, 1.565, 8.636], [6.092, 9.52, 7.912], [1.761, 6.169, 11.61], [9.304, 9.105, 8.114], [6.905, 5.936, 6.108], [1.547, 9.244, 5.946], [5.449, 5.414, 8.358], [9.769, 4.477, 8.575], [0.288, 3.91, 7.475], [2.596, 6.413, 6.069], [8.909, 7.638, 13.743], [10.462, 9.365, 5.667], [7.843, 9.408, 10.064], [6.982, 0.121, 7.082], [3.555, 5.837, 13.51], [4.375, 5.773, 10.891], [2.14, 1.703, 5.957], [8.453, 4.973, 12.018], [3.34, 6.413, 12.037], [4.805, 9.402, 8.882], [7.857, 9.764, 6.013], [8.983, 3.527, 9.6], [3.595, 8.038, 12.179], [8.753, 5.523, 7.885], [1.642, 5.239, 5.471], [2.324, 1.494, 11.664], [5.622, 3.816, 6.207], [9.032, 7.354, 6.05], [8.516, 5.862, 6.321], [9.689, 1.026, 11.498], [4.952, 2.414, 6.555], [3.498, 9.363, 13.128], [9.152, 8.893, 6.479], [4.192, 6.049, 6.05], [2.104, 0.169, 5.405], [2.278, 7.878, 5.364], [9.487, 4.816, 5.46], [2.865, 1.872, 10.172], [0.665, 6.128, 16.223], [5.515, 5.344, 6.722], [2.284, 7.912, 8.447], [5.349, 9.329, 10.41], [2.138, 6.531, 7.624], [2.01, 1.713, 7.593], [8.763, 10.255, 9.062], [9.023, 8.497, 12.361], [0.609, 6.707, 10.591], [8.142, 3.768, 11.009], [3.814, 0.082, 8.473], [1.738, 9.137, 7.55], [0.088, 5.506, 9.643], [0.47, 1.822, 14.159], [6.584, 6.952, 10.153], [3.005, 0.104, 12.167], [6.697, 8.47, 10.672], [0.465, 4.179, 5.885], [3.65, 2.209, 5.608], [7.291, 8.447, 12.207], [7.362, 10.045, 23.591], [2.114, 3.034, 23.608], [7.753, 8.276, 19.468], [2.114, 10.039, 23.596], [4.557, 6.531, 23.657], [2.42, 8.212, 19.552], [5.986, 3.034, 22.117], [9.801, 3.038, 23.654], [7.361, 3.042, 23.584], [0.741, 10.04, 22.125], [9.803, 6.542, 23.648], [1.821, 4.003, 14.976], [8.798, 10.044, 19.712], [9.141, 8.253, 17.885], [3.565, 2.747, 19.201], [5.196, 3.239, 18.056], [7.756, 4.866, 19.483], [2.114, 6.542, 23.607], [4.557, 3.029, 23.652], [0.743, 3.041, 22.134], [2.481, 4.701, 19.535], [8.722, 2.948, 19.685], [10.126, 4.789, 21.839], [4.987, 9.846, 18.234], [2.15, 8.287, 21.645], [1.01, 9.964, 19.999], [6.261, 10.074, 19.924], [2.895, 1.505, 15.038], [7.398, 8.289, 21.64], [10.389, 6.538, 18.163], [10.125, 8.29, 21.833], [1.053, 6.509, 19.929], [2.153, 4.792, 21.652], [8.656, 8.29, 23.222], [3.406, 1.282, 23.23], [7.616, 1.2, 19.393], [1.134, 4.61, 18.145], [7.4, 4.797, 21.636], [2.294, 1.255, 19.639], [4.557, 10.032, 23.655], [8.842, 6.584, 19.767], [9.803, 10.04, 23.648], [8.653, 1.289, 23.219], [7.397, 1.29, 21.633], [9.46, 4.699, 14.46], [6.3, 6.508, 19.922], [10.125, 1.293, 21.835], [4.87, 1.283, 21.833], [1.143, 8.28, 18.042], [3.862, 4.84, 17.932], [4.875, 4.786, 21.842], [3.406, 8.281, 23.23], [6.239, 3.175, 19.794], [4.994, 6.575, 18.296], [8.653, 4.789, 23.222], [10.357, 9.942, 18.22], [5.988, 10.035, 22.122], [1.097, 3.033, 20.09], [6.479, 4.968, 17.74], [6.998, 5.995, 14.604], [2.15, 1.294, 21.645], [4.874, 8.283, 21.839], [8.925, 1.098, 17.761], [7.363, 6.541, 23.601], [0.562, 10.289, 16.218], [0.744, 6.54, 22.13], [5.992, 6.536, 22.127], [3.409, 4.783, 23.235], [10.268, 3.03, 18.352], [6.34, 8.304, 17.943], [3.908, 10.424, 16.596], [3.57, 6.472, 19.819], [9.46, 1.132, 15.478], [2.279, 10.405, 15.66], [4.972, 9.701, 13.808], [1.0, 1.314, 18.196], [8.484, 5.756, 13.624], [2.494, 9.169, 14.399], [0.162, 4.506, 15.6], [6.722, 8.451, 14.507], [8.554, 2.232, 11.698], [5.285, 1.083, 15.31], [3.796, 8.165, 18.008], [3.53, 10.126, 19.577], [5.951, 1.262, 17.839], [9.154, 4.853, 18.017], [4.9, 6.398, 16.147], [6.112, 5.116, 15.848], [10.141, 3.005, 16.381], [5.558, 3.372, 15.922], [7.233, 10.478, 15.167], [2.813, 5.977, 15.462]]}, "structure_after_r2SCAN": {"cell_angstrom": [10.5, 10.5, 29.0], "elements": "Si O O Si O O O O O O O O O O Si O O O O Si O Si O Si O O O Si O O Si O Si Si O O O O O Si O O Si Si Si Si Si O O O O O O Si Si O O O Si Si Si Si O O O O O O Si Si O O O O Hf O O Hf Hf O O Hf O O O O O Hf Hf O O Hf Hf O O Hf O O O O O Hf O O O Hf Hf Hf O O Hf O O O Hf O O O O O O O O Hf O Hf Hf Hf Hf O O O O O O O O Hf Hf Hf Hf O O O Eu Al O O Al O Al Eu O Eu O O O O O Al O O O Eu", "tags": "10011111001101001000000010101101100110010001010000011001001111001111100122122122222111111222112121112121222112121222112211221121211122121222111111111111111111111111", "positions_angstrom": [[5.779, 5.485, 9.964], [6.033, 1.217, 6.379], [3.886, 8.082, 8.695], [2.216, 2.29, 14.251], [0.783, 1.383, 11.663], [9.961, 7.536, 11.329], [9.428, 10.061, 12.411], [6.661, 4.165, 10.443], [4.447, 2.524, 8.106], [1.002, 2.716, 5.343], [2.861, 2.479, 12.75], [9.835, 0.518, 9.941], [8.086, 0.843, 8.065], [1.396, 7.84, 9.758], [3.244, 1.565, 8.636], [6.092, 9.52, 7.912], [1.826, 6.086, 11.57], [9.304, 9.105, 8.114], [6.905, 5.936, 6.108], [1.547, 9.244, 5.946], [5.449, 5.414, 8.358], [9.769, 4.477, 8.575], [0.288, 3.91, 7.475], [2.596, 6.413, 6.069], [9.026, 7.522, 13.714], [10.462, 9.365, 5.667], [7.866, 9.409, 10.081], [6.982, 0.121, 7.082], [3.695, 5.746, 13.462], [4.415, 5.637, 10.853], [2.14, 1.703, 5.957], [8.557, 4.895, 11.954], [3.407, 6.299, 11.985], [4.805, 9.402, 8.882], [7.857, 9.764, 6.013], [9.009, 3.467, 9.555], [3.713, 7.909, 12.05], [8.753, 5.523, 7.885], [1.642, 5.239, 5.471], [2.395, 1.366, 11.658], [5.622, 3.816, 6.207], [9.032, 7.354, 6.05], [8.516, 5.862, 6.321], [9.754, 0.965, 11.489], [4.952, 2.414, 6.555], [3.663, 9.214, 13.02], [9.152, 8.893, 6.479], [4.192, 6.049, 6.05], [2.104, 0.169, 5.405], [2.278, 7.878, 5.364], [9.487, 4.816, 5.46], [2.878, 1.825, 10.175], [0.919, 5.866, 16.194], [5.515, 5.344, 6.722], [2.284, 7.912, 8.447], [5.388, 9.31, 10.402], [2.138, 6.531, 7.624], [2.01, 1.713, 7.593], [8.774, 10.254, 9.065], [9.072, 8.424, 12.349], [0.657, 6.654, 10.587], [8.194, 3.696, 10.97], [3.814, 0.082, 8.473], [1.738, 9.137, 7.55], [0.102, 5.472, 9.639], [0.812, 1.536, 14.183], [6.598, 6.917, 10.149], [3.057, -0.059, 12.096], [6.731, 8.436, 10.67], [0.465, 4.179, 5.885], [3.65, 2.209, 5.608], [7.365, 8.34, 12.19], [7.831, 9.73, 23.467], [2.583, 2.719, 23.484], [8.169, 7.99, 19.368], [2.583, 9.724, 23.472], [5.026, 6.216, 23.533], [2.865, 7.917, 19.441], [6.455, 2.72, 21.993], [10.27, 2.723, 23.53], [7.83, 2.727, 23.46], [1.21, 9.725, 22.0], [10.272, 6.226, 23.524], [2.157, 3.729, 15.033], [9.226, 9.746, 19.628], [9.559, 7.969, 17.819], [3.986, 2.45, 19.095], [5.613, 2.932, 17.992], [8.185, 4.562, 19.397], [2.583, 6.226, 23.483], [5.026, 2.714, 23.528], [1.212, 2.726, 22.009], [2.892, 4.4, 19.404], [9.153, 2.63, 19.548], [10.596, 4.474, 21.715], [5.41, 9.557, 18.123], [2.619, 7.972, 21.52], [1.455, 9.685, 19.886], [6.697, 9.747, 19.813], [3.218, 1.245, 15.031], [7.867, 7.974, 21.515], [10.771, 6.265, 18.104], [10.594, 7.976, 21.709], [1.494, 6.177, 19.818], [2.622, 4.477, 21.527], [9.125, 7.975, 23.097], [3.875, 0.967, 23.106], [8.045, 0.893, 19.296], [1.581, 4.27, 17.991], [7.869, 4.482, 21.511], [2.708, 0.966, 19.515], [5.026, 9.717, 23.531], [9.249, 6.3, 19.681], [10.272, 9.725, 23.523], [9.122, 0.974, 23.094], [7.866, 0.975, 21.509], [10.087, 4.644, 14.119], [6.73, 6.204, 19.828], [10.594, 0.978, 21.71], [5.339, 0.968, 21.709], [1.568, 7.976, 17.964], [4.301, 4.557, 17.836], [5.344, 4.471, 21.718], [3.875, 7.966, 23.106], [6.674, 2.877, 19.711], [5.43, 6.284, 18.223], [9.122, 4.474, 23.098], [10.775, 9.637, 18.148], [6.456, 9.72, 21.998], [1.524, 2.724, 19.968], [6.904, 4.667, 17.668], [7.442, 5.624, 14.61], [2.619, 0.979, 21.521], [5.343, 7.968, 21.715], [9.343, 0.777, 17.686], [7.832, 6.226, 23.477], [0.902, 9.955, 16.17], [1.213, 6.225, 22.006], [6.461, 6.221, 22.003], [3.878, 4.468, 23.111], [10.677, 2.735, 18.2], [6.758, 8.005, 17.842], [4.275, 10.108, 16.515], [3.994, 6.174, 19.703], [9.725, 0.75, 15.397], [2.614, 10.136, 15.63], [5.158, 9.537, 13.648], [1.43, 1.033, 18.05], [8.852, 5.596, 13.542], [2.743, 8.944, 14.337], [0.463, 4.268, 15.482], [6.822, 8.054, 14.577], [8.598, 2.162, 11.674], [5.599, 0.835, 15.142], [4.232, 7.864, 17.914], [3.953, 9.843, 19.445], [6.354, 0.971, 17.78], [9.593, 4.566, 17.986], [5.36, 6.173, 16.053], [6.509, 4.808, 15.822], [10.314, 2.8, 16.249], [5.924, 3.096, 15.874], [7.469, 10.088, 15.146], [3.118, 5.762, 15.498]]}, "run_times": ["melt and quench of 2 cells with the learned potential PET-MAD, 64 runs (164 atoms): 2,429 to 6,359 s each on 4 vCPUs (AMD EPYC, Intel Xeon).", "r²SCAN relaxation in VASP, 128 runs (164 atoms): 1,006 to 4,947 s each on 16 vCPUs (AMD EPYC, Intel Xeon).", "HSE06 single point in VASP, 4 runs (164 atoms): 1,212 to 1,855 s each on 16 vCPUs (AMD EPYC)."]}